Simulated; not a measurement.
{"formula": "GdRuB2", "space_group": "Pnma", "property": "magnetic ground state among collinear orders", "method": {"name": "r²SCAN", "program": "dft", "known_error": "On compounds whose moments are Gd's in our tests, it told rightly whether a magnet has a net moment or is an antiferromagnet in 74 of 88, and gave a net moment to 14 of the 68 antiferromagnets. Its competing phases and elements may have used one too. Put on one zero, their energies agreed within 0.13 meV per atom in nine of ten, but about one magnetic run in fifty ended in another state."}, "notes": ["The moments are spins alone, and a site's is that within a sphere whose radius is about 0.4 of its atom's shortest bond.", "The polarisation is averaged over about 0.1 eV.", "r²SCAN can give a metal moments that are too large, or that the real one lacks, and can choose the wrong order."], "caution": "Some of these results are doubtful; see the notes after them.", "values": {"magnetic_order": "ferromagnetic", "kind_of_order_is_decided_in_this_method": true, "net_moment_μB_per_formula_unit": 6.62, "magnetisation_T": 1.53, "site_moments_μB": {"Gd": 6.98, "Ru": -0.33, "B": -0.05}, "spin_polarisation_at_fermi_level_percent": 15, "list_of_orders": [{"order": "parallel spins", "energy_meV_per_magnetic_atom": 0}, {"order": "spins opposed in none of the Gd–Gd pairs at 3.17 Å, half at 3.37 Å and none at 6.03 Å (0.1 μB on Ru)", "energy_meV_per_magnetic_atom": 19.6}, {"order": "spins opposed in all of the Gd–Gd pairs at 3.17 Å, half at 3.37 Å and none at 6.03 Å (no moment on Ru)", "energy_meV_per_magnetic_atom": 25}]}, "structure": {"cell": {"a": 5.913, "b": 5.338, "c": 6.404}, "sites": [["Gd", "4c", 0.0089, 0.25, 0.1607], ["Ru", "4c", 0.1852, 0.25, 0.6857], ["B", "8d", 0.126, 0.5856, 0.4606]], "relaxed_in": "r²SCAN", "starting_structure": "a calculated one from the Open Quantum Materials Database"}, "ground_state": {"method": "r²SCAN", "program": "dft", "energy_above_hull_meV_per_atom": 11}, "notes_on_the_results": {"notes": ["By their coarse meshes of k-points, the list's energies can be several meV off.", "The opposed moments on Ru are too small to count in the order's name, and over 0.5 μB they would make it ferrimagnetic.", "This is the lowest state found from 16 collinear starts. The list's distances and energies, per Gd, are from rougher runs with fewer k-points, on the structure relaxed from parallel spins. With the two compared states relaxed and with the full k-points, the best other state of short period lies 21 meV per Gd higher. An order that turns over less often, as with two layers up and two down, lies closer to parallel spins, at +17.4 meV per Gd with the full k-points, but isn't counted as the best other state. The list leaves out further states, from +27 up."]}}